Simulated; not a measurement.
{"step": "O2* → 2 O*", "covered_by": "(MeCp)*, 3 in the cell, or 1.9 a nm²", "abbreviations": {"MeCp": "methylcyclopentadienyl, C6H7"}, "face": "Ir(111)", "about": "Part of a network of reactions for the thermal atomic layer deposition of Ir on itself. The slab was cut from the crystal at rev-vdW-DF2's lattice (a = 3.859 Å), and is 11.1 Å thick, with its lowest 67% of atoms held. In rev-vdW-DF2's tests of this slab with Cl, CO and an adatom, a finer k-mesh than the energies' moved an energy of adsorption by up to 0.02 eV (1.0%), a wider cell (where the site was the same) by 0.05 eV (2.3%), and more held layers by 0.06 eV (2.9%), where the percentages are of those energies' mean size.", "method": "Plane-wave PAW DFT in our DFT code. rev-vdW-DF2 made the structures and vibrations, from starts that learned potentials proposed, and r²SCAN+rVV10, optB88-vdW and RPBE are single points on those structures. optB88-vdW is close kin to rev-vdW-DF2, so their agreement shows little. RPBE has no dispersion, so it binds large fragments too weakly, to the slab and to each other. A star marks what is adsorbed. Energies are electronic, with no zero-point energy unless they say so. PET-MAD ran with D3 dispersion. The slab is Ir150, with its lowest 100 atoms held, in a cell of 1.61 nm² by 27.5 Å, with a dipole correction. Its k-mesh is 2×2 shifted for structures and 3×3 shifted for energies, which are extrapolated from a Gaussian smearing of 0.2 eV. Each energy had a search for lower electronic states. rev-vdW-DF2's also tested for a magnet, and the other methods have spin only where it found one. In a bond or a structure the slab's atoms are marked (s) and the layer's (l), and z is from the slab's highest atom under the layer alone. Atoms count as bonded within 1.22 times the sum of their covalent radii plus 0.1 Å, and hollows of different stacking aren't told apart. Wavenumbers are with the slab held still, so by the reduced mass the stretch of a bond to one of its atoms is too low, by up to about half where that atom is much the lighter. The layer is held still too, so the stretch of a heavy atom's bond to one of its light atoms can be several times too low. The layer's copies are spectators, and whatever the equation names is added to them. Every structure has that same count, which stay whole on the slab but are arranged anew, and its energy is taken against the layer alone, as its own search arranged it, which needn't be the lowest way. What is added can squeeze the spectators into the rest of a small cell, which can cost more than on a wide face at this coverage. Only a metal atom that is added, bare or in a complex, may bond to spectators, and not if one of its ligands is their like. Any other bond to one counts as another species, and so as another step. Whether such a layer would form, or last at a process's temperature, isn't tested here. Each reactant and product is at its lowest found, in a cell of its own with the whole layer. But O2* was sought by landing the free molecule, so a lower form may lie behind a barrier. A path may pass through such a form, and the values still count from the given one.", "the_layer_alone_in_rev-vdW-DF2": {"copies_by_their_bonds": {"C to 1 Ir (×5)": 3}}, "search": "The learned potential PET-MAD began 18 scans and 40 guesses with the bonds half made, tried tops in 112 further arrangements of the spectators, and refined the lowest. DFT tried 3 of its lowest paths, and a lower one may exist. Moves between sites, of the spectators too, are taken to be faster than the step.", "known_errors": ["Against 15 barriers of small molecules on Ru, Rh, Ir and NiAl, derived from measurements (three are those of functionals that match molecular beams, one of them RPBE), the mean absolute error was 0.41 eV (46% of the mean size) in rev-vdW-DF2, 0.50 (55%) in r²SCAN+rVV10, 0.35 (39%) in optB88-vdW and 0.16 (18%) in RPBE. On average rev-vdW-DF2 put the 7 from the gas 0.56 eV (77%) too low, the 5 splittings on the surface 0.29 eV (31%) too low and the 3 recombinations 0.28 eV (22%) too high. In rev-vdW-DF2, 29 differences between them of over 0.2 eV (0.87 on average) were 58% off, and 86% had the right sign. So rev-vdW-DF2 missed our pass mark (0.2 eV and 25%, with differences under 50% off and 85% right in sign). RPBE met it. Trends between faces are barely tested. No measured case had a halogen, a precursor or a large ligand, or was on Mo or a silicide.", "That check is of clean faces. Among spectators only two values were checked, water's binding among O on Ru and CO's barrier to burning among O on Rh (with 0.44 of a layer, against the measured 0.5), and the mean absolute error was 0.18 eV (20% of the mean size) in rev-vdW-DF2, 0.33 (37%) in r²SCAN+rVV10, 0.18 (21%) in optB88-vdW and 0.27 (30%) in RPBE. These are too few for a pass.", "A lower arrangement may exist. A fragment that is no step's reactant has seldom had such a start.", "Of 161 random states and tops on covered faces, a search twice as long from another seed found one lower by over 0.1 eV for 29 (18%), by 1.12 eV at most, and only a higher one for 25. It found one for 1 of the 2 that had none.", "In 14 random cases with no spin in the narrower cells, VASP's r²SCAN+rVV10 gave the saddles' heights over their two ends within 0.008 eV of this program's on average (1.0% of their mean size), and 0.04 eV at worst."], "outcome": "The top is a saddle that was converged on DFT's forces, with a negative curvature along its mode. DFT relaxations from its two sides gave the structures before and after it. Those could stop at 0.05 eV/Å, so either may be a shelf and no true minimum.", "top_above_the_reactants_eV": {"covered": {"rev-vdW-DF2": 0.08, "r²SCAN+rVV10": 0.17, "optB88-vdW": 0.06, "RPBE": 0.11, "range": "0.11 eV, 105% of their mean size (0.11 eV without RPBE)"}, "clean": {"rev-vdW-DF2": 0.13, "r²SCAN+rVV10": 0.22, "optB88-vdW": 0.1, "RPBE": 0.13}}, "top_above_the_free_molecule_eV": {"covered": {"rev-vdW-DF2": -1.67, "r²SCAN+rVV10": -1.54, "optB88-vdW": -1.74, "RPBE": -0.84, "range": "0.90 eV, 62% of their mean size (0.20 eV without RPBE)", "signs": "agree"}, "clean": {"rev-vdW-DF2": -1.46, "r²SCAN+rVV10": -1.32, "optB88-vdW": -1.51, "RPBE": -0.73}}, "top_above_the_products_eV": {"covered": {"rev-vdW-DF2": 2.38, "r²SCAN+rVV10": 2.69, "optB88-vdW": 2.32, "RPBE": 1.98, "range": "0.71 eV, 30% of their mean size (0.37 eV without RPBE)"}, "clean": {"rev-vdW-DF2": 2.5, "r²SCAN+rVV10": 2.8, "optB88-vdW": 2.47, "RPBE": 2.3}}, "reaction_energy_eV": {"covered": {"rev-vdW-DF2": -2.29, "r²SCAN+rVV10": -2.52, "optB88-vdW": -2.26, "RPBE": -1.87, "range": "0.65 eV, 29% of their mean size (0.26 eV without RPBE)", "signs": "agree"}, "clean": {"rev-vdW-DF2": -2.37, "r²SCAN+rVV10": -2.57, "optB88-vdW": -2.37, "RPBE": -2.16}}, "rise_of_the_top_from_the_clean_face_eV": {"rev-vdW-DF2": -0.21, "r²SCAN+rVV10": -0.22, "optB88-vdW": -0.23, "RPBE": -0.11, "range": "0.12 eV, 62% of their mean size (0.02 eV without RPBE)", "signs": "agree"}, "rates": {"about": "By transition-state theory, at kT/h over the highest in free energy of the top and the two sides, with no tunnelling, diffusion or count of equivalent paths. Where two fragments meet, a constant is per site, and is to be multiplied by both coverages. The adsorbate's atoms vibrate harmonically on a rigid slab, with imaginary modes and those under 50 cm⁻¹ raised to that, which understates the entropy of what is loosely bound. They leave out the layer's own vibrations and the entropy of its arrangements.", "°C": [200, 300, 400], "forward": {"rev-vdW-DF2_zero_point_change_to_the_top_eV": -0.03, "rev-vdW-DF2_prefactor_over_the_top_at_300_°C_per_s": "7.6e+12", "log10_rate_constant_per_s": {"rev-vdW-DF2": [12.3, 12.4, 12.5], "r²SCAN+rVV10": [11.3, 11.6, 11.9], "optB88-vdW": [12.5, 12.6, 12.7], "RPBE": [12.0, 12.2, 12.3], "range": [1.2, 1.0, 0.8], "range_without_RPBE": [1.2, 1.0, 0.8]}}, "backward": {"rev-vdW-DF2_zero_point_change_to_the_top_eV": -0.03, "rev-vdW-DF2_prefactor_over_the_top_at_300_°C_per_s": "1.7e+13", "log10_rate_constant_per_s": {"rev-vdW-DF2": [-11.8, -7.4, -4.3], "r²SCAN+rVV10": [-15.1, -10.1, -6.6], "optB88-vdW": [-11.2, -6.9, -3.9], "RPBE": [-7.5, -3.9, -1.3], "range": [7.6, 6.2, 5.3], "range_without_RPBE": [3.9, 3.2, 2.7]}}, "from_the_gas": {"about": "Of an ideal gas that is trapped at every collision, and then either leaves or takes this step, on 15 sites a nm². It assumes a free way to where the path begins, which may be a ready hole in the layer, so the real chance may be orders of magnitude lower.", "collisions_per_site_and_s_at_10_Pa": [14000.0, 13000.0, 12000.0], "log10_chance_per_collision_if_the_way_in_is_free": {"rev-vdW-DF2": [0.0, 0.0, 0.0], "r²SCAN+rVV10": [0.0, 0.0, 0.0], "optB88-vdW": [0.0, 0.0, 0.0], "RPBE": [0.0, 0.0, 0.0], "range": [0.0, 0.0, 0.0], "range_without_RPBE": [0.0, 0.0, 0.0]}}}, "in_rev-vdW-DF2": {"apart": {"O2*": "O to 1 Ir (×2)", "O*": "O to 3 Ir"}, "along_the_path": {"before": {"eV_against_the_top_on_the_structures_mesh": -0.09, "parting_O1–O2_Å": 1.44, "bonded": "O to 1 Ir (×2)"}, "top": {"eV_against_the_top_on_the_structures_mesh": 0.0, "parting_O1–O2_Å": 1.68, "bonded": "O to 1 Ir (×2)"}, "after": {"eV_against_the_top_on_the_structures_mesh": -1.23, "parting_O1–O2_Å": 3.23, "bonded": "O to 1 Ir; O to 3 Ir"}}, "at_the_top": {"bonds_to_the_slab_Å": {"O1–Ir(s)": [1.89], "O2–Ir(s)": [1.9]}, "bader_charge_e": -0.97, "bader_charges_e": {"O1": -0.48, "O2": -0.49}, "work_function_eV": {"the_layer_alone": 4.01, "with_it": 4.2}, "wavenumbers_cm-1": "371i 133 216 298 549 593", "to_the_nearest_spectators_Å": ["O2–H(l) 2.34", "O1–H(l) 2.43", "O1–H(l) 3.44"], "structure_Å": "O1 0.00 0.00 1.76; O2 -0.78 1.49 1.75; Ir(s) 0.28 -0.42 -0.06; Ir(s) -1.03 1.91 -0.09; H(l) -2.44 2.99 2.43; H(l) 2.22 0.82 2.33; H(l) -2.92 -1.50 2.77"}}, "notes": ["Some of the clean face's values are from a cell of another width."], "doubts": ["The barrier to getting through the layer from the gas has no estimate here, and may be what limits this step."], "run_times": ["a search for a fragment's layers with the learned potential PET-MAD (241 atoms): 2,875 s on 16 vCPUs (AMD EPYC).", "anneals by molecular dynamics, and relaxations with a learned potential, and not DFT (189 atoms): 151 s on one shared H100.", "relaxations with a learned potential, and not DFT (189 atoms): 2 s on one shared H100.", "rev-vdW-DF2 relaxation of a slab in our DFT code, 5 runs (189 atoms): 233 to 583 s each on 16 vCPUs (AMD EPYC, Intel Xeon).", "a run of our DFT code that needed more memory, 3 runs (189 to 191 atoms): 253 to 425 s each on 16 vCPUs (AMD EPYC, Intel Xeon).", "rev-vdW-DF2 single point on a slab in our DFT code, with a search for lower electronic states, 3 runs (189 to 191 atoms): 839 to 3,050 s each on 32 vCPUs (AMD EPYC, Intel Xeon).", "a search for a fragment's poses with the learned potential PET-MAD (152 atoms): 382 s on 16 vCPUs (Intel Xeon).", "a search for a step's saddles with the learned potential PET-MAD, 2 runs (152 to 191 atoms): 1,173 to 1,178 s each on 16 vCPUs (AMD EPYC, Intel Xeon).", "a search for a fragment's poses among spectators with the learned potential PET-MAD (191 atoms): 504 s on 16 vCPUs (AMD EPYC).", "rev-vdW-DF2 search for a saddle and its ends in our DFT code, with the learned potential PET-MAD choosing the steps (191 atoms): 2,574 s on 16 vCPUs (AMD EPYC).", "r²SCAN+rVV10 single point on a slab in our DFT code, with a search for lower electronic states, 2 runs (189 to 191 atoms): 754 to 792 s each on 16 vCPUs (AMD EPYC).", "optB88-vdW single point on a slab in our DFT code, with a search for lower electronic states, 2 runs (189 to 191 atoms): 238 to 504 s each on 16 vCPUs (AMD EPYC, Intel Xeon).", "RPBE single point on a slab in our DFT code, with a search for lower electronic states, 2 runs (189 to 191 atoms): 212 to 256 s each on 16 vCPUs (AMD EPYC).", "rev-vdW-DF2 single point on a slab in our DFT code, with a search for lower electronic states (189 atoms): 169 s on 16 vCPUs (AMD EPYC).", "rev-vdW-DF2 force constants of an adsorbate by finite differences in our DFT code (191 atoms): 621 s on 16 vCPUs (AMD EPYC)."]}